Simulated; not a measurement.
{"formula": "WB4", "space_group": "P6_3/mmc", "property": "the elastic constants, and the bulk, shear and Young's moduli", "method": {"name": "small strains, starting from the crystal as relaxed in r²SCAN+rVV10", "program": "our DFT code", "run_in": "r²SCAN+rVV10", "as_run": ["Our DFT code strained the relaxed crystal, in r²SCAN+rVV10."], "in_general": "The cell is strained slightly along each independent direction, its atoms are relaxed, and the elastic constants are read from the stresses, in the ground state's own method and magnetic order. The moduli are Hill's means for a dense polycrystal at 0 K. They say how a perfect crystal gives at first, and nothing of when it yields or breaks. Our DFT code, VASP or ABINIT gives the forces and stresses, and our own scripts fit the constants to them. Outside our DFT code they also relax the atoms, and they correct VASP's stress for its cutoff.", "caveats": ["Two compounds called WB₄ have this group. This is the stoichiometric one, made under high pressure, and a model of the usual one, which is about WB₄.₂, is calculated apart."]}, "notes": ["Our DFT code strained the relaxed crystal, in r²SCAN+rVV10."], "structure": {"cell": {"a": 2.946, "c": 10.949}, "sites": [["W", "2c", "1/3", "2/3", 0.25], ["B", "4f", "1/3", "2/3", 0.0458], ["B", "4f", "1/3", "2/3", 0.6113]], "relaxed_in": "r²SCAN+rVV10", "starting_structure": "a calculated one from the Open Quantum Materials Database"}, "values": {"bulk_modulus_in_GPa": 308, "shear_modulus_in_GPa": 232, "Young's_modulus_in_GPa": 557}, "notes_on_the_results": {"notes": ["Elastic constants in GPa (atoms relaxed under strains of about 2%, x along a and y in the plane of a and b): C₁₁ = 587, C₁₂ = 121, C₁₃ = 102, C₃₃ = 1025, C₄₄ = 178.", "A polycrystal, by Hill's mean: bulk modulus 308 GPa, shear modulus 232 GPa, Young's modulus 557 GPa, Poisson's ratio 0.20."]}, "run_times": {"this_calculation": ["Our DFT code, r²SCAN+rVV10 relaxation in a fixed cell for the elastic constants, 4 runs (10 atoms, 3,703 k-points): from 21 s (3 steps) to 95 s (6 steps) on 16 vCPUs, summing to 3.2 min."]}}